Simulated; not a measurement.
{"formula": "Zn2SiO4", "space_group": "I-42d", "property": "point defect", "of": {"defect": "Zn vacancy"}, "method": {"name": "r²SCAN supercell at one k-point, searched from several starting structures in PBEsol, corrected for its size, and set against HSE06's band edges", "program": "VASP 6.6.1, with our DFT code for the band edges and the permittivity, and pydefect 0.10.1 for the correction", "known_error": "This sort of defect wasn't checked systematically, but donors' levels deeper than 0.1 eV were 0.4 eV from measured ones on average, and anion vacancies' 0.6 eV, and localised holes were up to 0.8 eV too deep; formation energies were 0.5 eV off for Schottky and Frenkel pairs, nearly all in halides, and a like calculation of neutral oxygen vacancies was 0.8 eV off."}, "notes": ["Charges from +4 to −2 were calculated, in a supercell of 56 atoms whose images lie 9.5 Å apart. There, at one mean-value k-point, away from Γ, VASP relaxed 48 defect structures with PBEsol, and then, with r²SCAN, the best at each charge that the defect held. A relaxation stops, often at its first step in the second functional, once it is predicted to gain under 4 meV more in the first or 8 meV in the second, and that gain is counted. One that runs out of steps may have up to 50 meV left. The size correction (after Kumagai and Oba) uses a static permittivity of 8.8 to 9.0 by axis.", "The remaining notes are on the crystal's structure and ground state.", "The measured crystal that matches it was made under high pressure, and may be only metastable at normal pressure.", "A real form can lie above another if it is made at high pressure or temperature. DFT can also misrank two forms, as r²SCAN puts rutile above anatase, and hcp Co above bcc.", "The gap in r²SCAN is typically 20 to 30% too narrow, by our tests."], "caution": "Some of these results are doubtful; see the notes after them.", "values": {"host_band_gap_eV": 4.74, "stable_charges": [2, -1, -2], "further_charges_may_be_stable": true, "transition_levels": [{"charges": "+2/-1", "above_valence_band_eV": null, "below_conduction_band_eV": null}, {"charges": "-1/-2", "above_valence_band_eV": 2.17, "below_conduction_band_eV": 2.57, "kind": "hole localised at the defect"}], "formation_energy_with_fermi_level_at_valence_band_top_eV": {"+4": null, "+3": null, "+2": null, "+1": 4.67, "0": 5.83, "-1": 6.09, "-2": 8.26}, "formation_energy_with_fermi_level_in_mid_gap_eV": 3.52, "growth_for_these_energies": {"favours_the_defect": "most", "chemical_potentials_from_elements_at_0_K_eV": {"Zn": -2.23}, "in_equilibrium_with": ["O₂ gas at 1000 K and 1 bar", "solid SiO₂ from the Materials Project"]}, "opposite_growth": {"chemical_potentials_from_elements_at_0_K_eV": {"Zn": 0.0}, "in_equilibrium_with": ["elemental Zn"], "adds_to_formation_energy_eV": 2.23}, "unpaired_electrons": {"+2": 0, "-1": 1, "-2": 0}, "capture_of_a_carrier": {"charge_before": -1, "captures": "electron", "zero_phonon_line_eV": 2.57, "relaxation_energy_eV": 1.05, "mean_phonon_energy_meV": 80, "huang_rhys_factor": 13.2, "classical_barrier_to_nonradiative_capture_eV": 0.55, "emission_peak_if_radiative_eV": 1.52, "emission_width_at_300_K_eV": 0.72}}, "structure": {"cell": {"a": 7.013, "c": 6.441}, "sites": [["Zn", "8d", 0.3438, 0.25, 0.125], ["Si", "4a", 0, 0, 0], ["O", "16e", 0.0151, 0.693, 0.3921]], "relaxed_in": "r²SCAN", "starting_structure": "a measured one from the Crystallography Open Database"}, "ground_state": {"method": "r²SCAN", "program": "our DFT code", "energy_above_hull_meV_per_atom": 16, "magnetic_order": "none"}, "notes_on_the_results": {"notes": ["Aligned by the mean electrostatic potential, HSE06's valence-band top lies 0.94 eV below r²SCAN's, and its conduction-band bottom 0.39 eV above r²SCAN's, whose gap is 3.41 eV with the supercell's settings. Unless it is said below, a deep level stays put while those edges move, so its depth changes by that edge's shift.", "The level (+2/−1) isn't settled, since if the localised hole comes out too deep, it comes out too near the valence band. At the level (−1/−2) the hole is localised on a single O (one with 1 Si and 1 Zn neighbours). Its energy is taken from the orbital that it empties, in the distorted cell with that orbital filled, since r²SCAN would spread it out, and moves with the valence-band top from r²SCAN to HSE06.", "At a charge of −2, its 4 nearest O (at first 1.96 Å away) move about 0.1 Å outwards. At a charge of +2, one O atom nearby moves 2.5 Å, into the empty site, and then has 2 O at 1.49 to 1.53 Å. At a charge of −1 the defect has the localised hole. 77% of its orbital is on one O. The O's bond to Si, of 1.59 Å, lengthens by 0.10 Å, and its bond to Zn, of 1.88 Å, lengthens by 0.11 Å.", "At a charge of +4 it or the atoms near it can rearrange, but the best such structure that was found didn't come out stable: one O atom nearby moves 1.6 Å, into the empty site, and then has 2 O at 1.29 to 1.57 Å, while one other O atom moves 1.6 Å towards the site, and 4 atoms have between them formed 3 O–O bonds of 1.29 to 1.57 Å.", "At a charge of −1 the defect can capture an electron from the conduction-band bottom, which frees 2.57 eV. The atoms then move, by 1.8 amu^½ Å in mass-weighted distance, and give 1.05 eV to phonons, so the emission peaks at 1.52 eV. Of that relaxation, 0.41 eV is the correction for the cell's size, mostly for the ions' polarisation beyond it. The motion and its forces are only those within the cell. By the forces that set off that motion, the phonons' mean energy is 80 meV, and so the Huang–Rhys factor is 13. That makes the band 0.68 eV wide at half its height in the cold, and 0.72 eV at 300 K. The two states' parabolas cross 0.55 eV up, which is the classical barrier to capture without light. Any error in HSE06's gap passes into these energies. Stiff modes rule the phonons' mean energy, so the Huang–Rhys factor is a lower bound. In our tests in GaN, this method's emission peaks were 0.15 to 0.9 eV too low.", "At a charge of 0 at least one starting structure didn't settle, or rearranged the whole cell, and is left out. At a charge of 0 or above, the vacancy's holes can bond the anions around it in many ways. So further starting structures brought those anions together, or moved one towards the empty site. The most promising new structures, if any, were also relaxed in r²SCAN, and count where it finds them clearly lower. A still lower one isn't ruled out.", "Where this defect's charge is +4, +3 or +1, an atom has left its site, or a carrier lies some way off, so the defect has no clear centre. The size correction's point charge is then put at whichever of several places, among the defect's parts, makes the correction largest. One point charge describes so extended a defect only roughly, so those energies and their levels are less sure.", "With the Fermi level at the valence-band top, Si on Zn's site and a distant vacancy of Si together may cost less, so there this vacancy may turn into such a pair. By this method a hole also traps itself in the perfect crystal, by 0.47 eV, so no more than the rest of its depth binds it to the defect.", "O₂ is taken as no richer than at 1000 K and 1 bar, and all else is at 0 K. With the Fermi level less than 0.61 eV below the conduction-band bottom its energy is below zero, so it would form until it had pushed the Fermi level back.", "The size correction reaches 2.9 eV, so the energy at a charge of +4 is less sure. Only the nearest neighbours are listed, so longer bonds may be left out. HSE06 often makes so wide a gap too narrow, by a few tenths of an eV or, in the widest, by over 2 eV, so levels may lie further from one edge or both than is given, and one just inside the true gap may be missed. The edges' error also passes into the formation energies of charged states, and of those with a shallow or localised carrier.", "Separate calculations, on this crystal or similar ones, suggest that, at a charge of +4, the vacancy may have a lower structure than this search found. So a level may be off by some tenths of an eV. The values and notes are for the structures that were found, which may persist behind a barrier that wasn't calculated.", "At one or more charges, the potentials at the distant atoms, on which the correction for the supercell's size is aligned, disagree among themselves. So that correction is unusually uncertain there, and the values that it's likeliest to spoil aren't given.", "The remaining notes are on the crystal's structure and ground state.", "The crystal lies 16 meV per atom above another structure of this formula, a measured one (COD 9007627) in space group R-3."]}, "run_times": {"this_property": ["Our DFT code, r²SCAN single point (14 atoms, 4×4×4 k-mesh): 8 s on 4 vCPUs (AMD EPYC).", "Our DFT code, HSE06 single point with band energies (14 atoms, 32 k-points, bands at 1 k-point): 18 s on 16 vCPUs (AMD EPYC).", "Our DFT code, r²SCAN single point with band energies (14 atoms, 5×5×5 k-mesh, bands at 4 k-points): 11 s on 4 vCPUs (AMD EPYC).", "Our DFT code, r²SCAN DFPT Γ-point phonons, permittivity and Born charges with their ground state (14 atoms, 4×4×4 k-mesh, further k-points of its own for the field's response): 22 s on 16 vCPUs (AMD EPYC).", "pydefect, finite-size charge corrections, 50 runs: 2 to 4 s each on 4 vCPUs, summing to 1.9 min.", "Its runs, timed or not, include those on the perfect crystal, and any on an element, but not those behind its hull of competing phases."]}}